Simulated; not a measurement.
{"formula": "CaIr3Si7", "space_group": "R-3c", "property": "orbital make-up of the electronic states", "method": {"name": "r²SCAN, with Löwdin's projections of the states", "program": "our DFT code", "known_error": "In our tests on 61 crystals, our DFT code and VASP agreed within 0.05 eV on a centre and 1 point on a share nine times in ten, but another choice of orbitals often changes a share by 10 to 60% of itself, and typically moves a centre by 0.1 eV, or by 0.3 for an early metal's d and 0.7 for a metal's p."}, "notes": ["Our DFT code projects the states on free atoms' orbitals, made orthogonal by Löwdin's method, and our own script averages over energy, so counts and shares are approximate.", "A shell's centre is the mean energy of the middle 80% of its filled states, over all its element's atoms, and its marks are the means around their 10% and 90% points. Its count includes its share of the bonds, so a formally empty shell has one too.", "Energies are from the Fermi level, and states are counted down to −12 eV, or −17 for Si 3p. A shell may have gaps between its marks, so its centre is a mean and needn't be a level. Weight in a distant band can pull a mark far out, and the centre too.", "Densities of states are of both spins, and are converged to about 5%, except beside narrow peaks and in dips. Those at the Fermi level are averaged over about 0.1 eV, so beside a steep edge they take in its tail.", "The rest of the states lies in shells that aren't named, such as most elements' outer s, or in no orbital, as between the atoms. Most metals' empty p shells aren't projected on, so their neighbours' counts and shares take in part of that weight.", "The empty d shell of Ca is projected on for the shares, and not for the counts.", "The d shell of Ca is wide enough to take in part of the neighbours' states, so its weight at the Fermi level can be too high.", "These states are calculated without spin–orbit coupling, which would split Ir 5d."], "structure": {"cell": {"a": 7.601, "c": 20.002}, "sites": [["Ca", "6b", 0, 0, 0], ["Ir", "18e", 0.3206, 0, 0.25], ["Si", "6a", 0, 0, 0.25], ["Si", "36f", 0.0129, 0.2016, 0.1372]], "relaxed_in": "r²SCAN", "starting_structure": "a calculated one from the Materials Project"}, "values": {"filled_shells": {"Ir 5d": {"electrons_per_atom": 8.1, "centre_eV": -3.61, "lower_mark_eV": -6.4, "upper_mark_eV": -1.6}, "Si 3p": {"electrons_per_atom": 2.7, "centre_eV": -4.43, "lower_mark_eV": -9.6, "upper_mark_eV": -0.9}}, "states_at_the_fermi_level_per_eV_per_atom": 0.24, "mean_states_per_eV_per_atom_in_ranges_from_the_fermi_level": {"−1.5 to 0 eV": 0.42, "−0.3 to 0 eV": 0.33, "0 to 0.3 eV": 0.16, "0 to 1.5 eV": 0.087}, "shares_at_the_fermi_level_percent": {"Si 3p": 52, "Ir 5d": 19, "Ca 3d": 7, "the rest": 22}, "states_at_the_fermi_level_per_eV_per_atom_of_its_element": {"Ca 3d": 0.18, "Ir 5d": 0.17, "Si 3p": 0.2}}, "ground_state": {"method": "r²SCAN", "program": "our DFT code", "energy_above_hull_meV_per_atom": 0, "magnetic_order": "none"}, "notes_on_the_results": {"notes": ["Within 1.5 eV of the Fermi level the density of states, per eV and atom and averaged over about 0.1 eV, is highest (0.56) at −1.20 eV. Within 1.5 eV of the Fermi level it is lowest (0.010) at +1.05 eV."]}, "run_times": {"this_property": ["Our DFT code, r²SCAN single point with density of states, 2 runs (22 atoms, 6×6×6 k-mesh, 11×11×11 k-mesh for the density of states): 33 to 37 s each on 16 vCPUs.", "Of these, the runs added for the analysis of the shells (methods run: r²SCAN) used 8.8 vCPU-minutes.", "Of these, the runs added for the analysis of the Fermi level (methods run: r²SCAN) used 9.9 vCPU-minutes.", "A calculation may also rest on runs that weren't added for it."]}}